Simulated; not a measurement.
{"formula": "ScTaAg", "space_group": "P4/nmm", "property": "optical response and colour of a metal", "method": {"name": "r²SCAN", "program": "dft", "known_error": "In our tests on 21 metals, its reflectance near 633 nm missed the measured one by 4 percentage points in the median, but by 19 to 28 in copper, TiN and AuAl₂, and in an earlier test by 38 in VN."}, "notes": ["The spectrum is that of independent particles, without local fields or spin–orbit coupling. The free electrons' damping isn't calculated, but taken as 0.1 eV. The transitions between bands are smeared by 0.1 eV, and their lifetimes, which would smooth peaks and dips, are left out.", "A reflectance is a flat surface's at normal incidence, and the colour is that of its mirror reflection in daylight. They and ε are means over polarisations. The film is free-standing and has that mean ε, and the sunlight is AM1.5G. The sphere is far smaller than the wavelength, and a value for a range is a mean over photon energy. The dip is the lowest clear local minimum from 390 to 750 nm, and its place is only rough.", "r²SCAN puts the filled d bands of Ag too high, so any transitions from them begin too low, in a true metal by some tenths of an eV.", "The lowest plasmon is taken as the first energy at which ε₁ rises through zero with an ε₂ under 2, or under 5 if that zero is sharp. The strongest peak of energy loss can lie far higher. Over 8 eV ε₁ often grazes zero, so the plasmon can be many eV wide, and another zero could have counted. Its energy hasn't been tested against measurement."], "values": {"unscreened_plasma_energy_of_free_electrons_eV": 3.59, "polarisation_of_plasmon_and_onset": "none, as they are those of the mean ε", "lowest_plasmon_eV": 11.78, "interband_onset_eV": null, "reflectance_percent": {"450 nm": 51, "550 nm": 52, "633 nm": 52, "650 nm": 53}, "permittivity_at_633_nm": {"ε1": 2.9, "ε2": 21}, "dip_in_reflectance": {"wavelength_nm": 420, "reflectance_percent": 46}, "interband_ε2": {"0.5 eV": 45, "0.75 eV": 24, "1 eV": 19, "1.25 eV": 26, "1.5 eV": 23, "2 eV": 20, "3 eV": 14, "5 eV": 8.8}, "colour_CIELAB": {"L*": 77, "a*": -1, "b*": 1, "C*": 1}, "sunlight_absorbed_by_an_opaque_piece_percent": 46, "daylight_through_a_10_nm_film_percent": 22, "width_of_hyperbolic_range_eV": 0.0, "absorption_of_a_small_sphere_in_water_um2_per_um3": {"400 to 700 nm": 14, "700 to 1350 nm": 5.2}, "mean_interband_ε2_from_800_to_2500_nm": 25}, "structure": {"origin_choice": 2, "cell": {"a": 3.521, "c": 9.356}, "sites": [["Sc", "2c", 0.25, 0.25, 0.2419], ["Ta", "2c", 0.25, 0.25, 0.5632], ["Ag", "2c", 0.25, 0.25, 0.9174]], "relaxed_in": "r²SCAN", "starting_structure": "a calculated one from the Alexandria database"}, "ground_state": {"method": "r²SCAN", "program": "dft", "energy_above_hull_meV_per_atom": 94, "magnetic_order": "none"}, "notes_on_the_results": {"notes": ["The mean ε₁ first rises through zero at 0.90 eV, but with an ε₂ of 21 that is too damped to count as a plasmon. The lowest zero that is sharp, or has little loss, is the plasmon at 11.78 eV.", "Up to 8 eV, the mean ε₂ of the transitions between bands has local peaks of 26 at 1.3 eV and 10 at 4.6 eV. It is already over 1 at 0.3 eV, the lowest energy that is looked at, so no onset is given. A clear window, in which it stays under 1 just above the plasmon, is looked for only where the plasmon lies under 5 eV.", "At 633 nm, depending on the polarisation, it reflects 54% across c and 50% along c, a contrast of 4 points.", "Between 0.5 and 5 eV, a small sphere of it in water absorbs with its most prominent peak at 4.20 eV, where its cross-section for each volume is 55 μm² per μm³ and ε is −2.0 + 7.0i for the polarisation that absorbs most. The sphere's plasmon needs ε₁ near −3.5 and a small ε₂.", "From 4.31 eV to 4.61 eV, ε₁ is negative for one polarisation and positive for another, and that is the widest of several such stretches. But to count as hyperbolic it has to be larger in size than ε₂ in both, and no such range is 0.05 eV wide. Within that stretch it comes nearest at 4.42 eV, where ε is 1.1 + 8.8i across c and −1.2 + 10i along c."]}, "run_times": {"this_property": ["r²SCAN single point with independent-particle optics (6 atoms, 486 k-points, 99 bands, k·p interpolation between the k-points): 57 s on 4 vCPUs (Intel Xeon)."]}}